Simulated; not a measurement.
{"formula": "SrHfV2O8", "space_group": "C2/m", "property": "elastic stiffness", "method": {"name": "r²SCAN, from the stresses under strains of about 1% with the atoms relaxed, at 0 K", "program": "dft", "known_error": "In our tests of r²SCAN on semiconductors and insulators without moments, the bulk modulus was typically 6% from the measured one (167 crystals), and the shear modulus 4%, mostly too high (57)."}, "notes": ["The constants are the independent ones, in Voigt's notation, with x along a and y in the plane of a and b.", "The first three moduli are a polycrystal's, as Hill's means of Reuss's and Voigt's bounds, and they give the sound speeds and the Debye temperature. The hydrostatic bulk modulus is a single crystal's, in the limit of zero pressure. The minimum conductivity is Cahill's estimate of what vibrations alone would carry in the same solid fully disordered, at high temperature, and isn't the crystal's.", "An elastically stable crystal can still have unstable vibrations.", "The values leave out spin–orbit coupling.", "The remaining notes are on the crystal's structure and ground state.", "In our tests on thirteen oxides of pentavalent V, the gap in r²SCAN was from 13% narrower than the measured one to 30% wider, and more often wider."], "caution": "Some of these results are doubtful; see the notes after them.", "structure": {"cell": {"a": 8.736, "b": 5.731, "c": 7.344, "beta": 91.18}, "sites": [["Sr", "2a", 0, 0, 0], ["Hf", "2c", 0, 0, 0.5], ["V", "4i", 0.366, 0, 0.7265], ["O", "4i", 0.2307, 0, 0.5578], ["O", "4i", 0.2875, 0, 0.9281], ["O", "8j", 0.025, 0.2449, 0.293]], "relaxed_in": "r²SCAN", "starting_structure": "a calculated one, made by putting other elements into a structure from the Materials Project or the Crystallography Open Database and relaxing it with the learned potential PET-OMat"}, "values": {"bulk_modulus_GPa": 58.0, "shear_modulus_GPa": 32.8, "young_modulus_GPa": 82.8, "poisson_ratio": 0.26, "elastically_stable": true, "elastic_constants_GPa": {"C11": 72.3, "C12": 43.7, "C13": 28.6, "C22": 168, "C23": 56.1, "C33": 110, "C44": 46.7, "C55": 30.1, "C66": 28.3, "C15": -21.1, "C25": -11.6, "C35": -3.2, "C46": -7.2}, "density_g_per_cm3": 4.48, "hydrostatic_bulk_modulus_GPa": 48.5, "bulk_modulus_bounds_GPa": [48.5, 67.5], "shear_modulus_bounds_GPa": [29.7, 35.8], "universal_anisotropy_index": 1.4, "bulk_over_shear_modulus": 1.77, "young_moduli_along_x_y_z_GPa": [47.5, 126, 87.6], "linear_compressibilities_along_x_y_z_per_TPa": [14.3, 1.34, 5.0], "longitudinal_sound_speed_km_per_s": 4.76, "transverse_sound_speed_km_per_s": 2.71, "mean_sound_speed_km_per_s": 3.01, "debye_temperature_K": 361, "minimum_lattice_thermal_conductivity_W_per_m_K": 0.92}, "ground_state": {"method": "r²SCAN", "program": "dft", "energy_above_hull_meV_per_atom": 1, "magnetic_order": "none"}, "notes_on_the_results": {"notes": ["The crystal is so anisotropic that its polycrystal's bulk modulus, and what follows from that, is only a rough guide."]}, "run_times": {"this_property": ["r²SCAN relaxation in a fixed cell for the elastic constants, 9 runs (12 atoms, 100 k-points): from 10 s (2 steps) to 20 s (6 steps) on 16 vCPUs, summing to 2.4 min."]}}